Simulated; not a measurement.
{"formula": "CsRb2TlBr4", "space_group": "P2/m", "property": "band gap under pressure", "method": {"name": "r²SCAN+rVV10, from cells of slightly less and more volume with the shape and atoms relaxed, at 0 K", "program": "dft", "known_error": "In our tests of r²SCAN on nine mostly stiff crystals without moments, the gap's dE/d ln V was on average 1.0 eV from the measured one and its dE/dP 7 meV per GPa, though a soft crystal's error per GPa can be many times that."}, "notes": ["The slopes leave out spin–orbit coupling, which can change them.", "The remaining notes are on the crystal's structure and ground state.", "Without spin–orbit coupling, the gap in r²SCAN+rVV10 of a halide of Tl or Pb is typically about 10% too narrow.", "With spin–orbit coupling a gap in r²SCAN+rVV10 is usually too narrow, so it needn't be nearer the real one than the gap without."], "caution": "Some of these results are doubtful; see the notes after them.", "values": {"gap_slope_with_pressure_meV_per_GPa": -14.6, "gap_slope_with_log_volume_eV": 0.24, "least_direct_gap_slope_with_log_volume_eV": 0.16, "hydrostatic_bulk_modulus_GPa": 16.6}, "structure": {"cell": {"a": 8.413, "b": 4.859, "c": 8.446, "beta": 109.34}, "sites": [["Cs", "1a", 0, 0, 0], ["Rb", "1f", 0, 0.5, 0.5], ["Rb", "1g", 0.5, 0, 0.5], ["Tl", "1e", 0.5, 0.5, 0], ["Br", "2m", 0.2608, 0, 0.7501], ["Br", "2n", 0.2647, 0.5, 0.2578]], "relaxed_in": "r²SCAN+rVV10", "starting_structure": "a calculated one from the Alexandria database"}, "ground_state": {"method": "r²SCAN+rVV10", "program": "dft", "energy_above_hull_meV_per_atom": 31, "band_gap_eV": 4.14, "band_gap_with_spin_orbit_eV": 3.85, "magnetic_order": "none"}, "notes_on_the_results": {"notes": ["With 2% less and more volume (steps of 0.02 in ln V), and the shape and atoms relaxed, the pressure changes by +0.35 and −0.31 GPa, which is a bulk modulus of 16.6 GPa. Each 1% of volume changes a by 0.34%, b by 0.36% and c by 0.31%, and the angles too.", "The r²SCAN+rVV10 gap changes by −6 meV when squeezed and by +4 meV when stretched, so dE/d ln V is 0.24 eV and dE/dP is −14.6 meV per GPa.", "The least direct gap changes by −4 meV when squeezed and by +2 meV when stretched, so its dE/d ln V is 0.16 eV and its dE/dP is −9.8 meV per GPa.", "A slope of under 1 eV in the volume is within the method's error, so even its sign is unsure."]}, "run_times": {"this_property": ["r²SCAN+rVV10 relaxation in a fixed cell, 7 runs (8 atoms, 120 k-points): from 5 s to 13 s (both of those: 2 steps) on 16 vCPUs, summing to 56 s.", "r²SCAN+rVV10 single point with band energies, 3 runs (8 atoms, 32 k-points, bands at 58 k-points): 5 to 22 s each on 16 vCPUs (Intel Xeon), summing to 38 s.", "Together these used 25 vCPU-minutes."]}}